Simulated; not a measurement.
{"formula": "BaMg(SeO4)2", "space_group": "R-3", "property": "Seebeck coefficient against doping and temperature", "of": {"carriers": "holes"}, "method": {"name": "Boltzmann equation at a constant relaxation time, on r²SCAN's bands with spin–orbit coupling", "program": "The DFT code and BoltzTraP2 26.3.1", "known_error": "In our only tests with gaps over 1 eV in r²SCAN, on three oxides and TiCoSb, whose gaps reach 2.2 eV, it fell short of all 14 measured coefficients, typically by a third."}, "notes": ["BoltzTraP2 interpolated the bands from 95 k-points that symmetry leaves distinct, and misses further points near the edges by about 1 meV.", "Each mass is that of one parabolic band with as many holes and the same conductivity or Seebeck coefficient.", "The values without an axis are for grains of all orientations side by side.", "While one sign of carrier conducts, the coefficient depends on how the relaxation time changes with energy, and not on its length. The second set of values has scattering in proportion to the density of states, which in doped crystals missed measurements by more, nearly always falling short, and sometimes had the wrong sign.", "Doping only moves the Fermi level in the static crystal's bands, which is crude at 10²¹ per cm³. Phonon drag and polarons are left out, and whether the crystal can be so doped or so heated isn't calculated.", "The remaining notes are on the crystal's structure and ground state.", "The gap in r²SCAN is typically 20 to 30% too narrow, by our tests."], "caution": "Some of these results are doubtful; see the notes after them.", "structure": {"cell": {"a": 5.044, "c": 22.519}, "sites": [["Ba", "3a", 0, 0, 0], ["Mg", "3b", 0, 0, 0.5], ["Se", "6c", 0, 0, 0.2417], ["O", "6c", 0, 0, 0.3151], ["O", "18f", 0.0129, 0.3612, 0.8882]], "relaxed_in": "r²SCAN", "starting_structure": "a calculated one from the Alexandria database"}, "values": {"net_doping_per_cm3": [1e+18, 1e+19, 1e+20, 1e+21], "seebeck_coefficient_microvolt_per_K": {"300 K": [752, 554, 358, 177], "600 K": [845, 647, 449, 255], "900 K": [890, 691, 493, 296]}, "seebeck_coefficient_with_scattering_by_density_of_states_microvolt_per_K": {"300 K": [657, 460, 267, 106], "600 K": [773, 574, 377, 186], "900 K": [836, 638, 440, 245]}, "seebeck_coefficient_by_axis_microvolt_per_K": {"a": {"300 K": [752, 554, 358, 175], "600 K": [838, 639, 441, 246], "900 K": [880, 682, 483, 286]}, "c": {"300 K": [746, 548, 356, 203], "600 K": [910, 712, 515, 324], "900 K": [948, 750, 552, 354]}}, "conductivity_over_relaxation_time_1e18_per_ohm_m_s": {"300 K": [0.0045, 0.045, 0.44, 4.0], "600 K": [0.0029, 0.029, 0.29, 2.7], "900 K": [0.0021, 0.021, 0.21, 2.0]}, "conductivity_over_relaxation_time_by_axis_1e18_per_ohm_m_s": {"a": {"300 K": [0.0062, 0.062, 0.61, 5.6], "600 K": [0.0039, 0.039, 0.39, 3.6], "900 K": [0.0027, 0.027, 0.27, 2.6]}, "c": {"300 K": [0.001, 0.01, 0.1, 0.85], "600 K": [0.00092, 0.0092, 0.092, 0.91], "900 K": [0.00089, 0.0089, 0.089, 0.89]}}, "fermi_level_below_the_valence_band_top_eV": {"300 K": [-0.16, -0.1, -0.04, 0.04], "600 K": [-0.39, -0.27, -0.15, -0.03], "900 K": [-0.65, -0.47, -0.29, -0.1]}, "conductivity_mass_in_electron_masses": {"300 K": [6.3, 6.3, 6.4, 7.0], "600 K": [9.7, 9.7, 9.7, 10], "900 K": [14, 14, 14, 14]}, "seebeck_mass_in_electron_masses": {"300 K": [7.4, 7.4, 7.5, 7.9], "600 K": [7.6, 7.6, 7.6, 7.6], "900 K": [7.2, 7.2, 7.2, 7.1]}, "highest_power_factor_over_relaxation_time_1e10_W_per_m_K2_s": {"300 K": 13, "600 K": 18, "900 K": 18}, "doping_at_that_power_factor_per_cm3": {"300 K": 1e+21, "600 K": 1e+21, "900 K": 1e+21}, "seebeck_coefficient_at_that_power_factor_microvolt_per_K": {"300 K": 177, "600 K": 255, "900 K": 296}, "gap_of_these_bands_eV": 4.62}, "ground_state": {"method": "r²SCAN", "program": "dft", "energy_above_hull_meV_per_atom": 18, "magnetic_order": "none"}, "notes_on_the_results": {"notes": ["The holes are so heavy that they may hop rather than move in bands, which the calculation assumes.", "The bands have a gap of 4.62 eV, against a gap of 4.64 eV without spin–orbit coupling.", "Within 0.3 eV of their top, the valence bands have maxima at the zone-boundary point k = (0, 0, 1.5) (one valley), at the zone-boundary point k = (0, 0, 1.5) (one valley, 0.03 eV lower), at a point near k = (0.56, −0.32, 0.81) (2 valleys, 0.16 eV lower), at a point near k = (0.12, 0.39, 0.62) (6 valleys, 0.22 eV lower) and further off at other points. Here k is in the reciprocal axes of the conventional cell. Valleys with a barrier of under 15 meV between them count as one.", "The highest power factor is sought among the dopings of 10¹⁷ to 10²¹ per cm³ that give the coefficient the carriers' own sign, and leave the Fermi level within 0.5 eV of the gap. At 300, 600 and 900 K it is still rising at one of those limits."]}, "run_times": {"this_property": ["r²SCAN+SOC single point with band energies, 3 runs (12 atoms, 64 k-points): from 11 s (bands at 19 k-points) to 22 s (bands at 46 k-points) on 16 vCPUs (Intel Xeon), summing to 51 s.", "BoltzTraP2, band interpolation and Boltzmann transport (12 atoms, 11 bands, 95 irreducible k-points): 6 s on 4 vCPUs (Intel Xeon).", "BoltzTraP2, band interpolation and search for valleys (12 atoms, 11 bands, 95 irreducible k-points): 3 s on 4 vCPUs (Intel Xeon).", "Together these used 14 vCPU-minutes."]}}